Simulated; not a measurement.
{"formula": "SrTb2O4", "space_group": "Pnma", "property": "large polarons", "method": {"name": "r²SCAN, by Fröhlich's model and Feynman's solution of it, from the band masses, the Born charges and the vibrations at Γ", "program": "our DFT code", "known_error": "In our tests on six simple semiconductors and halides, the electrons' coupling lay within 20% of the value that follows from measurements in five (listed by Devreese, arXiv:cond-mat/0004497) and was half of it in CuCl (whose measured phonon we took from memory), and holes, edges of d or f bands and compounds of Pb, Bi or Po weren't tested; none of those tests used our PAW files with 4f in the core."}, "notes": ["With 4f held in the core, the band edges are those of the other electrons, and the real crystal may have a 4f level between them.", "Masses are in electron masses, at the polar phonons' energy from each band edge, and α is the Fröhlich coupling. The model leaves out short-range forces, which can trap a carrier whatever its α.", "The remaining notes are on the crystal's structure and ground state.", "Tb is calculated as trivalent, with its 4f electrons held in the core, so their moment and levels are left out. Its PAW file is pslibrary's, regenerated with an added f projector that was set by agreement with VASP.", "Tb's filled 4f level can really lie above the anions' bands, and narrow the gap greatly.", "The gap in r²SCAN is usually too narrow, unless a real 4f level lies inside it."], "structure": {"cell": {"a": 10.082, "b": 3.433, "c": 11.969}, "sites": [["Sr", "4c", 0.2486, 0.25, 0.1494], ["Tb", "4c", 0.0799, 0.25, 0.3885], ["Tb", "4c", 0.0756, 0.25, 0.8885], ["O", "4c", 0.0734, 0.25, 0.5784], ["O", "4c", 0.287, 0.25, 0.8229], ["O", "4c", 0.3722, 0.25, 0.5191], ["O", "4c", 0.4878, 0.25, 0.2837]], "relaxed_in": "r²SCAN", "starting_structure": "a measured one from the Crystallography Open Database"}, "values": {"electron_frohlich_coupling": 2.83, "electron_polaron_binding_meV": 177, "electron_polaron_mass_m_e": 1.5, "hole_frohlich_coupling": 5.26, "hole_polaron_binding_meV": 345, "hole_polaron_mass_m_e": null, "mean_longitudinal_polar_phonon_meV": 61}, "ground_state": {"method": "r²SCAN", "program": "our DFT code", "energy_above_hull_meV_per_atom": 0, "magnetic_order_without_4f_moments": "none"}, "notes_on_the_results": {"notes": ["ε∞ is 3.94 and ε₀ is 20.1, and 1/ε∞ − 1/ε₀, as a mean over directions, is 0.204. The longitudinal polar modes that screen most lie between 49 and 75 meV.", "Electrons, at Γ: the conductivity mass is 0.80, and α uses ⟨√m⟩² = 0.81. Summed over the polar modes, α is 2.83, and with a mean phonon of 60 meV the length √(ħ/2mω) is 8.8 Å. The polaron is bound by 177 meV, and its mass is 1.5.", "Holes, at Γ: the conductivity mass is 3.2, and α uses ⟨√m⟩² = 2.8. Summed over the polar modes, α is 5.26, and with a mean phonon of 61 meV the length √(ħ/2mω) is 4.7 Å. The polaron is bound by 345 meV, and its mass is 15. So heavy a carrier, with so short a length, may really be a small polaron, which this model doesn't describe. The band is no ellipsoid, and by a rough estimate its warping could change the polaron's mass by over a fifth. So the polaron's mass counts as no value.", "Each band within 0.12 eV of an edge is calculated out to 0.4 Å⁻¹ from it, and interpolated smoothly between the calculated directions. The conductivity mass is from the carriers' mean squared speed in those bands, by Boltzmann's weights. Their kT is set to two fifths of the phonons' energy, so that a parabolic band's current would be carried at that energy.", "For the coupling and the range of masses, a band is taken as a parabola in each direction, which understates α and the polaron's mass where it flattens further out. Where it doesn't reach the phonons' energy, the parabola is fitted where it comes nearest to that, and is rough. In the coupling, a split-off band counts by its Boltzmann factor at 300 K, or is left out if it's over 0.04 eV away and flat in some direction. A polaron's mass is the conductivity mass times the factor that Feynman's whole solution gives for the ellipsoid that best fits its band."]}, "run_times": {"this_property": ["Our DFT code, r²SCAN DFPT Γ-point phonons, permittivity and Born charges with their ground state (28 atoms, 24 k-points, 128-point k-mesh for the field's response in a reduced basis): 21 min on 16 vCPUs (Intel Xeon).", "Our DFT code, r²SCAN single point with band energies (28 atoms, 24 k-points, bands at 56 k-points): 27 s on 16 vCPUs (Intel Xeon).", "Together these used 5.7 vCPU-hours."]}}